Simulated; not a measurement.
{"formula": "Ta3VW", "space_group": "C2/m", "property": "magnetic ground state among collinear orders", "method": {"name": "r²SCAN", "program": "dft", "known_error": "On metals of V to Ni other than oxides and halides in our tests, it told rightly whether a magnet has a net moment or is an antiferromagnet in 82 of 96, made strong magnets' net moments 14% too large on average, and gave moments to 13 of 22 that have no magnetic order. Its competing phases and elements may have used any of our builds. Put on one zero, their energies agreed within 0.13 meV per atom in nine of ten, but about one magnetic run in fifty ended in another state."}, "notes": ["The moments are spins alone, and a site's is that within a sphere whose radius is about 0.4 of its atom's shortest bond.", "The values with spin–orbit coupling rest on a further run, with no atom moved and the spins started along c. All the others leave it out.", "Plain r²SCAN's moments in the antiferromagnetic metals that we tested were about right where the measured ones are large, but 1 to 2 μB too high where those are about 2 μB or less. Plain r²SCAN also gives moments, small or large, to many metals that have no magnetic order."], "caution": "Some of these results are doubtful; see the notes after them.", "values": {"magnetic_order": "antiferromagnetic", "kind_of_order_is_decided_in_this_method": true, "net_moment_μB_per_formula_unit": 0.0, "site_moments_μB": {"V": [1.39, -1.39]}, "with_spin_orbit": {"sizes_of_spin_moments_μB": {"V": 1.38}}, "without_it_on_the_same_k_points": {"sizes_of_spin_moments_μB": {"V": 1.38}}, "list_of_orders": [{"order": "spins opposed in all of the V–V pairs at 2.71 Å, all at 4.53 Å, half at 4.64 Å and none at 5.39 Å", "energy_meV_per_magnetic_atom": -8.7}, {"order": "the ground state's order (spins opposed in all of the V–V pairs at 2.71 Å, all at 4.53 Å, half at 4.64 Å and all at 5.39 Å)", "energy_meV_per_magnetic_atom": -7.8}, {"order": "spins opposed in all of the V–V pairs at 2.71 Å, none at 4.53 Å, none at 4.64 Å and all at 5.39 Å", "energy_meV_per_magnetic_atom": -6.8}, {"order": "spins opposed in none of the V–V pairs at 2.71 Å, none at 4.53 Å, none at 4.64 Å and all at 5.39 Å", "energy_meV_per_magnetic_atom": -6.1}, {"order": "parallel spins", "energy_meV_per_magnetic_atom": 0}]}, "structure": {"cell": {"a": 13.302, "b": 4.554, "c": 5.616, "beta": 97.72}, "sites": [["Ta", "4i", 0.0058, 0, 0.2539], ["Ta", "4i", 0.2016, 0, 0.6501], ["Ta", "4i", 0.3956, 0, 0.048], ["V", "4i", 0.4038, 0, 0.5453], ["W", "4i", 0.1995, 0, 0.1536]], "relaxed_in": "r²SCAN", "starting_structure": "a calculated one from the Alexandria database"}, "ground_state": {"method": "r²SCAN", "program": "dft", "energy_above_hull_meV_per_atom": 59}, "notes_on_the_results": {"notes": ["By their coarse meshes of k-points, the list's energies can be several meV off.", "Spins are opposed in all of the V–V pairs at 2.68 Å.", "This is the lowest state found from 13 collinear starts. The list's distances and energies, per V, are from rougher runs with fewer k-points, on the structure relaxed from parallel spins. With the two compared states relaxed and with the full k-points, this state lies 14.6 meV per V below parallel spins. The order that is lowest in the list ends 3.4 meV per V above this one. The list leaves out further states, from +0.3 up."]}}